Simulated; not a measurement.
{"formula": "PbTeO3", "space_group": "P4_1", "property": "point defect", "of": {"defect": "V on Te's site"}, "method": {"name": "r²SCAN supercell at one k-point, searched from several starting structures in PBEsol, relaxed in VASP, given its energies by single points in our DFT code, corrected for its size, and set against HSE06's band edges", "program": "VASP 6.6.1 for the supercells' structures, with our DFT code for their energies, our DFT code for the band edges and the permittivity, and pydefect 0.10.1 for the correction", "known_error": "Twenty-nine levels of Ti to Cu, nearly all in tetrahedral semiconductors, were 0.2 eV from measured ones on average, but both in gaps of over 3.5 eV were 0.8 too high; formation energies were 0.5 eV off for Schottky and Frenkel pairs, nearly all in halides, and a like calculation of neutral oxygen vacancies was 0.8 eV off. All those tests but the oxygen vacancies' had VASP's energies for the supercells, and not our DFT code's. The cells weren't relaxed again in our DFT code, which would usually change the energies only slightly."}, "notes": ["Charges from +1 to −1 were calculated, in a supercell of 80 atoms whose images lie 10.7 Å apart. There, at one mean-value k-point, away from Γ, VASP relaxed 15 defect structures with PBEsol, and then, with r²SCAN, the best at each charge that the defect held. A relaxation stops, often at its first step in the second functional, once it is predicted to gain under 4 meV more in the first or 8 meV in the second, and that gain is counted. One that runs out of steps may have up to 50 meV left. The size correction (after Kumagai and Oba) uses a static permittivity of 22 to 28 by axis.", "Where V has a partly filled d or f shell, its levels are less sure, since r²SCAN misplaces such a shell.", "Only the nearest neighbours are listed, so longer bonds may be left out. In such a compound of Pb, HSE06's gap may be too wide as well as too narrow, and the levels' depths err with it. The edges' error also passes into the formation energies of charged states, and of those with a shallow or localised carrier.", "The remaining notes are on the crystal's structure and ground state.", "The gap in r²SCAN is typically 20 to 30% too narrow, by our tests.", "With spin–orbit coupling a gap in r²SCAN is usually too narrow, so it needn't be nearer the real one than the gap without."], "caution": "Some of these results are doubtful; see the notes after them.", "values": {"host_band_gap_eV": 3.82, "stable_charges": [1, 0], "further_charges_may_be_stable": true, "transition_levels": [{"charges": "+1/0", "above_valence_band_eV": null, "below_conduction_band_eV": null}], "formation_energy_with_fermi_level_at_valence_band_top_eV": {"+1": -1.47, "0": null, "-1": 5.38}, "formation_energy_with_fermi_level_in_mid_gap_eV": 0.44, "growth_for_these_energies": {"favours_the_defect": "most", "chemical_potentials_from_elements_at_0_K_eV": {"V": -5.23, "Te": 0.0}, "in_equilibrium_with": ["solid Pb₂Te₃O₈ from the Materials Project", "solid PbTe from the Materials Project", "solid Pb₄V₂O₉"]}, "unpaired_electrons": {"+1": 0, "0": 1}}, "structure": {"cell": {"a": 5.363, "c": 11.998}, "sites": [["Pb", "4a", 0.2442, 0.2441, 0], ["Te", "4a", 0.2497, 0.2562, 0.4913], ["O", "4a", 0.018, 0.6143, 0.3387], ["O", "4a", 0.0634, 0.8801, 0.9521], ["O", "4a", 0.1215, 0.4773, 0.5976]], "relaxed_in": "r²SCAN", "starting_structure": "a calculated one from the Materials Project"}, "ground_state": {"method": "r²SCAN", "program": "our DFT code", "energy_above_hull_meV_per_atom": 0, "magnetic_order": "none"}, "notes_on_the_results": {"notes": ["Aligned by the mean electrostatic potential, HSE06's valence-band top lies 0.46 eV below r²SCAN's, and its conduction-band bottom 0.20 eV above r²SCAN's, whose gap is 3.16 eV with the supercell's settings. These values leave out spin–orbit coupling, which narrows the ground state's gap by 0.19 eV. Unless it is said below, a deep level stays put while those edges move, so its depth changes by that edge's shift.", "The formation energies and levels are from single points in our DFT code with r²SCAN, at the same k-point, on the structures that VASP relaxed: the perfect cell's and the defect's at charges of +1, 0 and −1, and also as the trapped electron distorts it. The elements' energies are our DFT code's too, as the chemical potentials are. The structures, the spins, the orbitals that decide which states count and the relaxation that follows a capture are VASP's. So are r²SCAN's own gap and band edges above.", "It isn't known whether the defect can turn negative.", "At a charge of +1, it has 4 O at 1.68 to 1.83 Å, where Te had 3 O at 1.88 Å, and lies 0.9 Å off the site, and one O atom has moved 2.7 Å off its site. At a charge of 0 the defect has the localised electron. 78% of its orbital is on one V, with 8% on one O nearby. The V's 4 bonds to O, of 1.68 to 1.83 Å, lengthen by between 0.01 and 0.12 Å. Another bond of 2.30 Å, between one O and one Te, lengthens by 0.38 Å. Farther out, two O at 5.41 to 6.24 Å move most, by 0.21 to 0.27 Å.", "The following capture's numbers are only for information, and aren't settled, since the energy of one of its two charges isn't. At a charge of 0 the defect can capture a hole from the valence-band top, which frees 2.81 eV. The atoms then move, by 5.4 amu^½ Å in mass-weighted distance, and give 0.99 eV to phonons, so the emission peaks at 1.82 eV. Of that relaxation, 0.30 eV is the correction for the cell's size, mostly for the ions' polarisation beyond it. The motion and its forces are only those within the cell. By the forces that set off that motion, the phonons' mean energy is 67 meV, and so the Huang–Rhys factor is 15. That makes the band 0.61 eV wide at half its height in the cold, and 0.65 eV at 300 K. The two states' parabolas cross 0.84 eV up, which is the classical barrier to capture without light. Any error in HSE06's gap passes into these energies.", "At a charge of 0 the electron settles deeply on V, whose empty d levels r²SCAN may put far too low, so that charge's energy and levels aren't settled.", "These numbers aren't settled, and are only for information. With the Fermi level at the valence-band top, the formation energy came out at 1.34 eV at a charge of 0. A localised carrier's energy is from an orbital of the distorted cell without it, and moves with its band edge from r²SCAN to HSE06. Counted from the valence-band top, the runs put the level (+1/0) at 2.81 eV.", "O₂ is taken as no richer than at 1000 K and 1 bar, and all else is at 0 K. With the Fermi level less than 1.47 eV above the valence-band top its energy is below zero, so it would form until it had pushed the Fermi level back."]}, "run_times": {"this_property": ["Our DFT code, r²SCAN single point, 6 runs: from 16 s (20 atoms, 36 k-points) to 4.0 min (80 atoms, 1 k-point, spin-polarised, charged cell) on 4 vCPUs (Intel Xeon), summing to 9.4 min.", "Our DFT code, HSE06 single point with band energies (20 atoms, 16 k-points, bands at 3 k-points): 86 s on 16 vCPUs (Intel Xeon).", "Our DFT code, r²SCAN single point with band energies (20 atoms, 64 k-points, bands at 4 k-points): 12 s on 4 vCPUs (AMD EPYC 9R45).", "Our DFT code, r²SCAN DFPT Γ-point phonons, permittivity and Born charges with their ground state (20 atoms, 36 k-points, further k-points of its own for the field's response): 4.5 min on 4 vCPUs (Intel Xeon Platinum 8375C).", "pydefect, finite-size charge corrections, 17 runs: 2 to 4 s each on 4 vCPUs (AMD EPYC), summing to 44 s.", "Our DFT code, r²SCAN single point with band energies (20 atoms, 64 k-points, bands at 14 k-points): 59 s on 4 vCPUs (Intel Xeon).", "Its runs, timed or not, include those on the perfect crystal, and any on an element, but not those behind its hull of competing phases."]}}